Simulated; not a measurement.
{"formula": "Sc6FeAs2", "space_group": "P-62m", "property": "surface energy and work function", "of": {"face": "(1 1 -2 0)", "terminations": ["Sc, with 2 Sc at 0.32 Å beneath it as cut", "2 Sc, with FeAs2 at 0.90 Å beneath it as cut"]}, "method": {"name": "r²SCAN on a slab", "program": "dft", "known_error": "In our r²SCAN tests on four faces of Fe and Ni, work functions were 0.25 to 1.0 eV too low, and Fe's mean surface energy matched measurement; other magnets' are untested."}, "notes": ["The slab was started in the crystal's magnetic order, and no other was tried at the face.", "The surface stress is rough: in our test on one face of a metal, it went from 0.8 to 1.9 N/m with the mesh and the thickness.", "The moments are sizes, for each element's outermost atoms, however deep those lie. Each is within a sphere whose radius is about 0.4 of its atom's shortest bond, so a change in that bond at the face changes the value by that alone.", "The cut breaks 20.4 Sc–Sc (3.22 to 3.23 Å), 16.3 Sc–As (2.82 to 2.95 Å) and 2.0 Sc–Fe (2.94 Å) bonds per nm², for the two new faces together.", "The slab's two sides differ, so its energy and stress are their means, and any pair of numbers is in the order of the terminations.", "The slab is bare and stoichiometric. A learned potential (PET-OMat) chose its cut and starting positions, from which r²SCAN relaxed it, with its middle held. A reconstruction may have been missed, and no other thickness was tried.", "The remaining notes are on the crystal's structure and ground state.", "r²SCAN puts the magnetic metals Cr, Fe and Co too low in energy beside many of their compounds, so one that has been made can seem unstable, most of all where that element is among its competing phases.", "r²SCAN can give a metal moments that are too large, or that the real one lacks, and can choose the wrong order."], "structure": {"cell": {"a": 7.317, "c": 3.876}, "sites": [["Sc", "3f", 0.4022, 0, 0], ["Sc", "3g", 0.7546, 0, 0.5], ["Fe", "1a", 0, 0, 0], ["As", "2d", "1/3", "2/3", 0.5]], "relaxed_in": "r²SCAN", "starting_structure": "a calculated one, made by putting other elements into a structure from the Materials Project or the Crystallography Open Database and relaxing it with the learned potential PET-OMat", "slab": {"atoms": 27, "thickness_A": 11.0, "surface_cell": {"a": 3.88, "b": 12.67, "gamma": 90.0}}}, "values": {"mean_surface_energy_J_per_m2": 1.11, "work_function_eV": [3.21, 3.07], "mean_tensile_surface_stress_averaged_over_directions_N_per_m": 1.7, "outer_atoms_move_out_from_slab_middle_A": [{"Sc": 0.13}, {"Sc": 0.06}], "moment_within_spheres_of_topmost_atoms_μB": [{"Fe": 2.24}, {"Fe": 2.18}], "their_moment_within_spheres_in_the_crystal_μB": [{"Fe": 2.25}, {"Fe": 2.25}]}, "ground_state": {"method": "r²SCAN", "program": "dft", "energy_above_hull_meV_per_atom": 23, "magnetic_order": "ferromagnetic"}, "run_times": {"this_property": ["The learned potential PET-OMat, first guess at the structure, which DFT may not use (9 atoms): 8 s on 4 vCPUs (AMD EPYC).", "The learned potential PET-OMat, screening and relaxations of candidate slabs, 3 runs (at most 96 atoms): from 31 s (1 face) to 3.6 min (10 faces) on 16 vCPUs (AMD EPYC), summing to 5.3 min.", "r²SCAN relaxation in a fixed cell (18 atoms, 50 k-points, spin-polarised, cell with vacuum, 7 steps): 19 min on 4 vCPUs (Intel Xeon Platinum 8375C).", "r²SCAN single point, 5 runs (spin-polarised): from 1.9 min (9 atoms, 1,088 k-points) to 7.7 min (9 atoms, 1,260 k-points) on 4 vCPUs, summing to 28 min.", "r²SCAN single point (27 atoms, 70 k-points, spin-polarised, cell with vacuum): 2.5 min on 16 vCPUs (AMD EPYC).", "r²SCAN relaxation in a fixed cell, 2 runs (27 atoms, spin-polarised, cell with vacuum): 60 s (25 k-points, 7 steps) and 2.7 min (30 k-points, 5 steps) on 16 vCPUs (AMD EPYC).", "Together these used 6.2 vCPU-hours.", "These runs were for 3 cuts of its faces together."]}}